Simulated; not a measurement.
{"formula": "LaPtCu", "space_group": "P-6m2", "property": "optical response and colour of a metal", "method": {"name": "r²SCAN", "program": "dft", "known_error": "In our tests on 21 metals, its reflectance near 633 nm missed the measured one by 4 percentage points in the median, but by 19 to 28 in copper, TiN and AuAl₂, and in an earlier test by 38 in VN."}, "notes": ["The spectrum is that of independent particles, without local fields or spin–orbit coupling. The free electrons' damping isn't calculated, but taken as 0.1 eV. The transitions between bands are smeared by 0.1 eV, and their lifetimes, which would smooth peaks and dips, are left out.", "A reflectance is a flat surface's at normal incidence, and the colour is that of its mirror reflection in daylight. They and ε are means over polarisations. The film is free-standing and has that mean ε, and the sunlight is AM1.5G. The sphere is far smaller than the wavelength, and a value for a range is a mean over photon energy. The dip is the lowest clear local minimum from 390 to 750 nm, and its place is only rough.", "r²SCAN puts the filled d bands of Cu too high, so any transitions from them begin too low, in a true metal by some tenths of an eV. r²SCAN misplaces the f levels of La, so the transitions from or to them are unreliable.", "The lowest plasmon is taken as the first energy at which ε₁ rises through zero with an ε₂ under 2, or under 5 if that zero is sharp. The strongest peak of energy loss can lie far higher."], "structure": {"cell": {"a": 4.363, "c": 3.932}, "sites": [["La", "1a", 0, 0, 0], ["Pt", "1d", "1/3", "2/3", 0.5], ["Cu", "1f", "2/3", "1/3", 0.5]], "relaxed_in": "r²SCAN", "starting_structure": "a calculated one from the Alexandria database"}, "values": {"unscreened_plasma_energy_of_free_electrons_eV": 3.79, "least_unscreened_plasma_energy_over_polarisations_eV": 3.34, "polarisation_of_plasmon_and_onset": "across c", "lowest_plasmon_eV": 7.27, "interband_onset_eV": null, "reflectance_percent": {"450 nm": 51, "550 nm": 52, "633 nm": 46, "650 nm": 45}, "permittivity_at_633_nm": {"ε1": 6.5, "ε2": 17}, "dip_in_reflectance": {"wavelength_nm": 670, "reflectance_percent": 45}, "interband_ε2": {"0.5 eV": 42, "0.75 eV": 38, "1 eV": 34, "1.25 eV": 26, "1.5 eV": 15, "2 eV": 18, "3 eV": 14, "5 eV": 6.9}, "colour_CIELAB": {"L*": 76, "a*": -3, "b*": -1, "C*": 3}, "sunlight_absorbed_by_an_opaque_piece_percent": 46, "daylight_through_a_10_nm_film_percent": 24, "width_of_hyperbolic_range_eV": 0.0, "absorption_of_a_small_sphere_in_water_um2_per_um3": {"400 to 700 nm": 14, "700 to 1350 nm": 6.7}, "mean_interband_ε2_from_800_to_2500_nm": 31}, "ground_state": {"method": "r²SCAN", "program": "dft", "energy_above_hull_meV_per_atom": 49, "magnetic_order": "none"}, "notes_on_the_results": {"notes": ["The free electrons' plasma energy is 3.79 eV (4.0 across c and 3.3 along c). The plasmon is given for light polarised across c, where the crystal conducts best. That polarisation's ε₁ first rises through zero at 1.61 eV, but with an ε₂ of 17 that is too damped to count as a plasmon. The lowest zero that is sharp, or has little loss, is the plasmon at 7.27 eV. By axis, the lowest plasmons are: 7.27 eV (a zero at 1.61 eV is too damped) across c and none under 8 eV (a zero at 0.83 eV is too damped) along c.", "Up to 8 eV, the mean ε₂ of the transitions between bands has local peaks of 42 at 0.6 eV and 20 at 2.2 eV. For light polarised across c, the ε₂ of the transitions between bands is already over 1 at 0.3 eV, the lowest energy that is looked at, so no onset is given. A clear window, in which it stays under 1 just above the plasmon, is looked for only where the plasmon lies under 5 eV.", "At 633 nm, depending on the polarisation, it reflects 49% across c and 39% along c, a contrast of 10 points.", "The absorption of a small sphere of it in water has no strong, clear peak between 0.5 and 5 eV, but rises to 75 μm² per μm³ by 5 eV. The sphere's plasmon needs ε₁ near −3.5 and a small ε₂.", "From 2.20 eV to 3.31 eV, ε₁ is negative for one polarisation and positive for another, and that is the widest of several such stretches. But to count as hyperbolic it has to be larger in size than ε₂ in both, and no such range is 0.05 eV wide. Within that stretch it comes nearest at 2.84 eV, where ε is −3.6 + 14i across c and 5.2 + 15i along c.", "The remaining notes are on the crystal's structure and ground state.", "Another structure of this formula, one from Alexandria in space group P6_3/mmc, lies 12 meV per atom below the crystal."]}, "run_times": {"this_property": ["r²SCAN single point with independent-particle optics (3 atoms, 1,100 k-points, 62 bands, k·p interpolation between the k-points): 33 s on 4 vCPUs (AMD EPYC)."]}}